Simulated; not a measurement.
{"formula": "Sc2MgCBi", "space_group": "P4/mmm", "property": "plasma frequency and Fermi velocity", "method": {"name": "r²SCAN", "program": "The DFT code and BoltzTraP2 26.3.1", "known_error": "In our tests on 28 metals, its plasma frequencies missed the measured ones by 13% in the median and were mostly too high, most of all in the magnets Fe and FeSn, at 1.7 and 2.6 times the measured."}, "notes": ["BoltzTraP2 interpolated the bands from 210 irreducible k-points. The sums over the Fermi surface are at 300 K, without spin–orbit coupling. The plasma frequency is Drude's, unscreened. All electrons are taken to have one mean free path λ, which isn't calculated. Correlations that make electrons heavier are left out."], "structure": {"cell": {"a": 4.596, "c": 4.402}, "sites": [["Sc", "2e", 0, 0.5, 0.5], ["Mg", "1a", 0, 0, 0], ["C", "1b", 0, 0, 0.5], ["Bi", "1c", 0.5, 0.5, 0]], "relaxed_in": "r²SCAN", "starting_structure": "a calculated one from the Alexandria database"}, "values": {"plasma_frequency_eV": 3.23, "rms_fermi_velocity_1e5_m_per_s": 4.48, "resistivity_times_mean_free_path_1e-16_ohm_m2": 21.4, "lowest_plasma_frequency_eV": 3.06, "highest_plasma_frequency_eV": 3.55, "resistivity_times_mean_free_path_along_best_axis_1e-16_ohm_m2": 19.2, "resistivity_times_mean_free_path_along_worst_axis_1e-16_ohm_m2": 22.7}, "ground_state": {"method": "r²SCAN", "program": "dft", "energy_above_hull_meV_per_atom": 16, "magnetic_order": "none"}, "notes_on_the_results": {"notes": ["The plasma frequency is 3.06 eV in the ab plane and 3.55 along c, with a root mean square of 3.23. On their own k-mesh, these sums have 0.37 states per eV and atom at the Fermi level.", "The resistivity times λ is 22.7 × 10⁻¹⁶ Ω m² in the ab plane and 19.2 along c, with a harmonic mean of 21.4."]}, "run_times": {"this_property": ["r²SCAN single point with band energies, 3 runs (5 atoms, 432 k-points): from 8 s (bands at 90 k-points) to 14 s (bands at 210 k-points) on 4 vCPUs (AMD EPYC), summing to 34 s.", "BoltzTraP2, band interpolation and Boltzmann transport, 2 runs (5 atoms, 5 bands): 4 s (90 irreducible k-points) and 5 s (210 irreducible k-points) on 4 vCPUs (AMD EPYC).", "Together these used 2.9 vCPU-minutes."]}}